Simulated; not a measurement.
{"formula": "Rb2CeUO6", "space_group": "Fm-3m", "property": "spin–orbit splittings at the band edges", "method": {"name": "r²SCAN with spin–orbit coupling", "program": "dft", "known_error": "In our tests on 11 semiconductors with no atom heavier than tellurium, r²SCAN's split-off energies were typically 5% under the measured ones (in Carrier and Wei, arXiv:cond-mat/0403409), while its gaps are usually too narrow, and its spin splittings have had only one test against measurement (Sakano et al., arXiv:1205.3005)."}, "notes": ["The bands, and so the gap, were made self-consistent with spin–orbit coupling, with no atom moved.", "The crystal has an inversion, which with time reversal keeps every level twofold, so no band's spins are split.", "The remaining notes are on the crystal's structure and ground state.", "Where empty 5f levels set the gap, that in r²SCAN can be far narrower than a hybrid functional's, and we haven't tested it against measurement.", "With spin–orbit coupling a gap in r²SCAN is usually too narrow, so it needn't be nearer the real one than the gap without."], "values": {"r²SCAN_gap_without_the_coupling_eV": 2.08, "r²SCAN_gap_with_the_coupling_eV": 1.6, "valence_top_at": "Γ", "conduction_bottom_at": "Γ", "valence_spin_splitting_meV": 0, "valence_spin_splitting_coefficient_α_eV_Å": 0, "conduction_spin_splitting_meV": 0, "conduction_spin_splitting_coefficient_α_eV_Å": 0}, "structure": {"cell": {"a": 8.707}, "sites": [["Rb", "8c", 0.25, 0.25, 0.25], ["Ce", "4a", 0, 0, 0], ["U", "4b", 0.5, 0.5, 0.5], ["O", "24e", 0.2599, 0, 0]], "relaxed_in": "r²SCAN", "starting_structure": "a calculated one from the Alexandria database"}, "ground_state": {"method": "r²SCAN", "program": "dft", "energy_above_hull_meV_per_atom": 37, "magnetic_order": "none"}, "notes_on_the_results": {"notes": ["Without the coupling, the valence edge at Γ is a threefold level. With it, the second pair of levels there lies under 1 meV lower than the first, and the third 584 meV lower. The closest fit to one threefold level has a split-off energy of 584 meV. That doesn't count as a value, since without the coupling another level lies only 241 meV beyond it, and may be among those pairs.", "Without the coupling, the conduction edge isn't a threefold level that lies clear of the other bands, so it gets no split-off energy."]}, "run_times": {"this_property": ["r²SCAN+SOC single point with band energies (10 atoms, 4×4×4 k-mesh, with a search for the band edges over many further k-points): 14 s on 16 vCPUs (AMD EPYC)."]}}